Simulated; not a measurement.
{"material": "amorphous Ti₅₂Si₃₀La₁₈ oxide", "family": "optical oxide films and glasses", "design": {"base": "Ti", "second": "Si", "second_percent": 30, "third": "La", "third_percent": 18, "fourth": null, "fourth_percent": 0}, "nominal_atomic_percent": {"La": 6.19, "O": 65.64, "Si": 10.31, "Ti": 17.87}, "method": "One cell of this glass, which learned potentials quenched from the melt and DFT then relaxed. One cell's values scatter about the glass's. Springs kept the hot anions from pairing. So fast a quench leaves more disorder than a real glass has, and the composition may really crystallise or unmix. VASP then calculated the cells in r²SCAN+rVV10 at one k-point, without spin. A cell counts as relaxed if no force is over 0.15 eV/Å. A learned potential proposes how the ions follow a strain or a field, and directions in which it slides are pinned. That can leave one cell's modulus a fifth too high. The moduli are Voigt's averages, an upper bound. Neighbours are counted within 1.32 times the cation's usual distance to its three nearest anions, and their means are over the cations. The mean bond length averages each kind of bond's median. The formation energy is from the elements' crystals and molecules, whose runs had their own cutoff and k-meshes, with no correction. The electrons' responses are plain r²SCAN's. The spectrum is of independent electrons on a finer mesh, with the empty bands raised by HSE06's shift. Tauc's line is fitted where α is 30,000 to 200,000 per cm, and no gap is given where it ends well below the cells' lowest transitions. The index is at 633 nm, from ε∞ in a finite field, with that spectrum's dispersion.", "check_against_measurements": {"summary": "Against measurements on dense films and bulk glasses of oxides and oxynitrides, this method's mean error, and its root-mean-square error in a change, were: density 1% low and 5% (45 cases); Young's modulus 18% low and 21% (29 cases); index 1% high and 3% (34 cases); dielectric constant κ 3% low and 37% (76 cases); Tauc gap 13% low and 23% (31 cases, and 1 with no value). Over amorphous materials of all sorts, they were 1% high and 2% for 50 bond lengths, and 1% high and 13% for 53 coordination numbers. No formation energy or thermal conductivity was compared.", "properties": {"density": {"bar": "met", "least_change_taken_as_resolved": "12%"}, "Young's modulus": {"bar": "missed, with an error in a change of 21% (23% among films), against a bar of 11% and 64% for predicting no change", "least_change_taken_as_resolved": "26%"}, "refractive index": {"bar": "missed, with an error in a change of 4.1% among films, against a bar of 3.5% and 19% for predicting no change", "least_change_taken_as_resolved": "7%"}, "dielectric constant κ": {"bar": "missed, with an error in a change of 37% (45% among films), against a bar of 15% and 90% for predicting no change", "least_change_taken_as_resolved": "57%"}, "Tauc gap": {"bar": "missed, with an error in a change of 23%, against a bar of 9% and 39% for predicting no change", "least_change_taken_as_resolved": "26%"}, "mean bond length": {"bar": "missed, with an error in a change of 2.7% among films, against a bar of 2% and 22% for predicting no change", "least_change_taken_as_resolved": "4%"}, "mean coordination number": {"bar": "missed, with an error in a change of 13% (15% among films), against a bar of 10% and 69% for predicting no change", "least_change_taken_as_resolved": "17%"}}}, "atoms_in_the_cell": {"La": 6, "O": 65, "Si": 10, "Ti": 18}, "density_g_per_cm3": 3.903, "youngs_modulus_gpa": 93.939, "mean_coordination": 5.353, "mean_bond_length_angstrom": 2.021, "formation_energy_ev_per_atom": -3.304, "bulk_modulus_gpa": 78.32, "shear_modulus_gpa": 36.128, "failures": [], "structure_from_the_learned_potential": {"cubic_cell_side_angstrom": 10.871, "positions_angstrom": {"La": [[8.791, 3.771, 0.779], [3.171, 10.709, 2.029], [6.112, 4.111, 8.728], [2.677, 2.099, 9.321], [9.169, 10.418, 5.302], [2.111, 5.333, 6.558]], "O": [[5.441, 1.033, 2.116], [2.214, 1.673, 3.23], [10.458, 8.936, 4.074], [7.811, 0.047, 3.158], [0.121, 6.645, 5.773], [4.047, 6.118, 7.509], [6.592, 2.135, 4.283], [4.282, 2.28, 0.164], [6.459, 3.536, 6.356], [1.597, 3.102, 5.758], [3.927, 1.686, 5.265], [1.054, 6.735, 8.581], [10.495, 3.732, 7.462], [9.893, 0.142, 7.568], [6.76, 10.267, 0.473], [6.706, 0.955, 6.663], [0.712, 9.064, 6.561], [1.923, 4.293, 3.133], [8.491, 8.359, 1.884], [7.961, 1.453, 0.964], [2.424, 9.436, 8.742], [2.194, 10.268, 4.565], [5.483, 10.655, 4.34], [0.155, 7.441, 0.51], [1.894, 3.875, 0.449], [10.46, 6.502, 3.064], [0.785, 0.696, 9.371], [7.77, 5.608, 1.759], [8.589, 6.343, 4.837], [3.925, 4.619, 4.806], [8.797, 2.159, 5.756], [4.499, 4.898, 10.668], [6.44, 3.373, 0.458], [9.32, 10.606, 10.411], [4.5, 3.863, 2.332], [4.038, 10.635, 10.596], [10.27, 4.357, 4.667], [6.626, 6.546, 6.553], [9.016, 8.561, 7.217], [10.566, 4.725, 10.012], [2.053, 0.781, 7.093], [10.703, 8.871, 9.026], [6.314, 1.544, 9.261], [4.677, 8.365, 9.215], [4.118, 3.24, 7.522], [8.366, 3.861, 9.164], [10.303, 10.129, 1.757], [4.186, 8.674, 3.173], [7.295, 8.787, 5.227], [1.463, 1.264, 0.88], [4.669, 10.774, 8.09], [9.385, 6.046, 8.014], [2.532, 7.303, 4.804], [2.117, 4.295, 8.747], [0.133, 1.183, 5.098], [10.466, 2.949, 2.076], [1.612, 9.581, 0.294], [3.56, 6.21, 2.613], [5.651, 7.375, 0.962], [4.746, 8.544, 6.234], [1.686, 8.332, 2.674], [2.705, 6.839, 10.524], [7.214, 10.044, 8.473], [6.283, 7.105, 3.883], [6.052, 6.391, 9.216]], "Si": [[6.37, 0.77, 3.411], [6.228, 0.385, 8.119], [10.12, 5.955, 4.547], [4.875, 3.655, 0.781], [7.289, 7.144, 5.229], [9.707, 4.574, 8.61], [3.946, 9.816, 9.219], [7.231, 2.244, 5.79], [2.998, 7.56, 3.255], [3.456, 4.713, 3.235]], "Ti": [[0.355, 10.861, 0.204], [7.091, 7.129, 2.088], [9.056, 9.892, 8.65], [10.512, 8.141, 2.167], [10.606, 2.937, 5.765], [1.02, 10.489, 7.855], [8.398, 10.478, 1.269], [4.596, 3.172, 5.823], [1.285, 8.065, 10.056], [6.213, 1.163, 0.314], [1.248, 8.768, 4.835], [5.268, 7.307, 7.595], [2.047, 1.288, 5.048], [1.551, 5.19, 10.123], [4.725, 6.784, 10.444], [1.314, 2.901, 2.021], [5.41, 8.904, 4.653], [10.424, 7.476, 7.516]]}}, "structure_relaxed_by_dft": {"cubic_cell_side_angstrom": 10.866, "positions_angstrom": {"La": [[8.779, 3.776, 0.783], [3.161, 10.685, 2.025], [6.089, 4.129, 8.728], [2.644, 2.101, 9.342], [9.173, 10.412, 5.294], [2.119, 5.319, 6.587]], "O": [[5.438, 1.034, 2.102], [2.2, 1.645, 3.231], [10.47, 8.946, 4.056], [7.795, 0.041, 3.143], [0.143, 6.656, 5.761], [4.083, 6.09, 7.523], [6.59, 2.137, 4.27], [4.279, 2.288, 0.151], [6.455, 3.536, 6.363], [1.609, 3.09, 5.763], [3.931, 1.688, 5.245], [1.055, 6.739, 8.57], [10.495, 3.694, 7.476], [9.874, 0.139, 7.569], [6.749, 10.262, 0.457], [6.702, 0.952, 6.642], [0.685, 9.073, 6.552], [1.911, 4.27, 3.144], [8.503, 8.338, 1.894], [7.963, 1.448, 0.936], [2.407, 9.434, 8.744], [2.217, 10.257, 4.587], [5.472, 10.65, 4.339], [0.154, 7.456, 0.498], [1.888, 3.89, 0.469], [10.494, 6.509, 3.063], [0.767, 0.685, 9.371], [7.746, 5.597, 1.788], [8.6, 6.364, 4.811], [3.915, 4.629, 4.817], [8.797, 2.154, 5.733], [4.501, 4.914, 10.686], [6.434, 3.357, 0.464], [9.319, 10.57, 10.398], [4.49, 3.843, 2.344], [4.044, 10.64, 10.578], [10.276, 4.357, 4.685], [6.649, 6.541, 6.567], [9.0, 8.555, 7.201], [10.564, 4.722, 10.004], [2.048, 0.783, 7.097], [10.693, 8.855, 8.999], [6.298, 1.542, 9.239], [4.676, 8.367, 9.21], [4.104, 3.23, 7.525], [8.352, 3.862, 9.162], [10.291, 10.137, 1.758], [4.199, 8.665, 3.168], [7.292, 8.792, 5.223], [1.491, 1.279, 0.862], [4.654, 10.763, 8.058], [9.399, 6.034, 7.984], [2.538, 7.303, 4.796], [2.12, 4.304, 8.763], [0.145, 1.176, 5.107], [10.451, 2.901, 2.073], [1.603, 9.597, 0.297], [3.545, 6.197, 2.602], [5.658, 7.396, 0.975], [4.747, 8.534, 6.251], [1.704, 8.349, 2.658], [2.712, 6.856, 10.504], [7.193, 10.026, 8.451], [6.274, 7.104, 3.897], [6.069, 6.404, 9.235]], "Si": [[6.357, 0.768, 3.405], [6.214, 0.381, 8.094], [10.133, 5.955, 4.543], [4.87, 3.657, 0.789], [7.297, 7.144, 5.233], [9.701, 4.563, 8.602], [3.939, 9.817, 9.201], [7.228, 2.248, 5.778], [3.004, 7.557, 3.243], [3.445, 4.704, 3.244]], "Ti": [[0.352, 0.007, 0.223], [7.089, 7.133, 2.106], [9.036, 9.866, 8.635], [10.495, 8.151, 2.164], [10.609, 2.921, 5.768], [0.998, 10.491, 7.847], [8.386, 10.489, 1.246], [4.589, 3.174, 5.83], [1.288, 8.072, 10.045], [6.191, 1.164, 0.294], [1.254, 8.758, 4.839], [5.29, 7.304, 7.599], [2.059, 1.277, 5.057], [1.552, 5.202, 10.141], [4.738, 6.796, 10.45], [1.307, 2.884, 2.027], [5.403, 8.902, 4.66], [10.43, 7.476, 7.506]]}}, "run_times": ["melt and quench on the learned potential PET-MAD-S 1.6 (with VASP's single points, to correct its pressure), 6 runs (96 to 102 atoms): 5,801 to 8,369 s each on 4 vCPUs (AMD EPYC).", "r²SCAN+rVV10 relaxation in VASP, 6 runs (96 to 102 atoms): 335 to 1,019 s each on 16 vCPUs (AMD EPYC, Intel Xeon).", "r²SCAN response to a field in VASP, 4 runs (96 to 102 atoms): 2,048 to 2,840 s each on 16 vCPUs (AMD EPYC).", "r²SCAN+rVV10 force constants in VASP, 4 runs (96 to 102 atoms): 704 to 1,010 s each on 16 vCPUs (AMD EPYC, Intel Xeon).", "r²SCAN+rVV10 elastic constants in VASP, 6 runs (96 to 102 atoms): 989 to 2,024 s each on 16 vCPUs (AMD EPYC, Intel Xeon).", "HSE06 levels in VASP, 4 runs (96 to 102 atoms): 222 to 363 s each on 16 vCPUs (AMD EPYC, Intel Xeon).", "r²SCAN optical spectrum in VASP, 4 runs (96 to 102 atoms): 572 to 1,169 s each on 16 vCPUs (AMD EPYC, Intel Xeon)."]}